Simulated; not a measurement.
{"formula": "Sr4Nb2O9", "space_group": "P1", "property": "refractive index and optical absorption", "method": {"name": "r²SCAN by independent particles, moved to HSE06's gap, without excitons, local fields, phonons or spin–orbit coupling", "program": "dft", "known_error": "In our tests on 54 crystals with direct gaps over 1.2 eV, it missed the refractive index measured below the gap by 3% on average, while Abbe numbers were about a quarter too high, and absorption near the edge was often only half the measured."}, "notes": ["The onsets share the error of HSE06's gap. In our tests on 25 oxides of early transition metals to which it gave 2 to 4 eV, HSE06 missed the measured gap, mostly an edge of absorption, by 0.4 eV on average, and was usually too wide.", "The remaining notes are on the crystal's structure and ground state.", "The gap in r²SCAN is typically 20 to 30% too narrow, by our tests."], "caution": "Some of these results are doubtful; see the notes after them.", "values": {"refractive_index_at_long_wavelengths": 2.02, "electronic_permittivity": 4.08, "refractive_index_at_589_nm": 2.07, "refractive_index_at_589_nm_by_polarisation": {"at 18° from c": 2.04, "at 51° from b": 2.08, "at 24° from a": 2.09}, "birefringence_at_long_wavelengths": 0.049, "birefringence_at_589_nm": 0.053, "abbe_number": 28, "onset_of_direct_absorption_at_1_per_μm_eV": 3.99, "onset_above_band_gap_eV": 0.68, "onset_of_direct_absorption_at_10_per_μm_eV": 4.99, "direct_absorption_at_589_nm_per_μm": 0, "efficiency_of_an_ideal_solar_cell_0.5_μm_thick_by_direct_absorption_percent": 0.5}, "structure": {"cell": {"a": 5.833, "b": 5.82, "c": 14.698, "alpha": 89.24, "beta": 88.17, "gamma": 59.99}, "sites": [["Sr", "1a", 0, 0, 0], ["Sr", "1a", -0.0026, -0.0077, 0.7401], ["Sr", "1a", 0.3098, 0.3381, 0.3152], ["Sr", "1a", 0.3277, 0.327, 0.8259], ["Sr", "1a", 0.6143, 0.6957, 0.4152], ["Sr", "1a", 0.6274, 0.6641, 0.1566], ["Sr", "1a", 0.6444, 0.6934, 0.6544], ["Sr", "1a", 0.9227, 0.0426, 0.4934], ["Nb", "1a", 0.3142, 0.3306, 0.0753], ["Nb", "1a", 0.2934, 0.3478, 0.5795], ["Nb", "1a", 0.6746, 0.6579, 0.9129], ["Nb", "1a", 0.9595, 0.0029, 0.242], ["O", "1a", -0.0444, 0.4827, 0.0257], ["O", "1a", -0.0262, 0.6017, 0.5139], ["O", "1a", 0.1798, 0.6573, 0.1544], ["O", "1a", 0.1062, 0.561, 0.6908], ["O", "1a", 0.1881, 0.1486, 0.172], ["O", "1a", 0.183, 0.0841, 0.6084], ["O", "1a", 0.2042, 0.8321, 0.3335], ["O", "1a", 0.4235, 0.7991, 0.8219], ["O", "1a", 0.4478, 0.1344, 0.4617], ["O", "1a", 0.4353, 0.4959, -0.0177], ["O", "1a", 0.4486, -0.0107, 0.0032], ["O", "1a", 0.5107, 0.4988, 0.5396], ["O", "1a", 0.5915, 0.138, 0.6695], ["O", "1a", 0.6663, 0.1804, 0.1331], ["O", "1a", 0.8889, 0.3195, 0.8617], ["O", "1a", 0.739, 0.8681, 0.2793], ["O", "1a", 0.8759, 0.8077, 0.8755], ["O", "1a", 0.7629, 0.3327, 0.3022]], "relaxed_in": "r²SCAN", "starting_structure": "a calculated one from the Materials Project"}, "ground_state": {"method": "r²SCAN", "program": "dft", "energy_above_hull_meV_per_atom": 37, "magnetic_order": "none"}, "notes_on_the_results": {"notes": ["Every transition is moved up by 0.97 eV, which makes the least direct gap 3.44 eV, as in HSE06. The band gap in HSE06 is 3.32 eV, and without phonons nothing is absorbed between the two.", "The transition across r²SCAN's least direct gap, at Γ, is forbidden or nearly so: its Kane energy 2|p|²/m is under 0.01 eV. The first transition at that point whose mean Kane energy is 1 eV or more lies 1.43 eV higher.", "Direct absorption that is under 1 per μm, but can still matter in a thick piece, begins at the least direct gap of 3.44 eV.", "Some polarisation reaches 1 per μm at 3.51 eV, but from 3.57 to 3.79 eV none does, and only at 4.51 eV do they all. The first polarisation lies at 44° from c and the last nearly perpendicular to the bc plane, 77° apart. In between, the strongest absorption falls back to 0.69 per μm, at 3.67 eV.", "Up to 10 eV, the mean ε₂, smoothed by 0.1 eV, has a peak of 6.6 at 6.5 eV.", "A weaker band lies below the main absorption, and the onset at 1 per μm may be either's.", "The remaining notes are on the crystal's structure and ground state.", "The crystal's relaxation moved far from the starting structure.", "Started from a learned potential's guess instead, DFT relaxes the crystal into another form, with space group P-1 and 14.47 Å³ per atom, which is 8 meV per atom lower.", "The crystal lies 37 meV per atom above another structure of this formula, one from the Materials Project in space group P6_3/m."]}, "run_times": {"this_property": ["HSE06 single point with band energies (30 atoms, 24 k-points, bands at 5 k-points): 51 s on 32 vCPUs (AMD EPYC).", "r²SCAN single point with independent-particle optics (30 atoms, 40 k-points, 20-point k-mesh for the optics, 272 bands, k·p interpolation between the k-points): 70 s on 16 vCPUs (AMD EPYC).", "r²SCAN single point with independent-particle optics (30 atoms, 40 k-points, 1 k-point for the optics, 103 empty bands): 38 s on 16 vCPUs (AMD EPYC).", "Together these used 56 vCPU-minutes."]}}